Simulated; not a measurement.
{"formula": "C18H20N8O2Pd", "space_group": "P-1", "property": "Bader charges", "method": {"name": "r²SCAN+rVV10, with Bader's analysis of the density", "program": "our DFT code", "known_error": "In our tests on over 100 crystals, our DFT code's and VASP's mean charges of an element differed by 0.01 e in the median, and by about 0.3 e at most, in perchlorates, where our DFT code's match a calculation with all the electrons."}, "notes": ["Sites are numbered by element in the order of the structure's list, and are given only where an element's atoms differ by 0.05 e or more.", "A Bader charge is not an oxidation state: in a salt it's usually smaller, and in an alloy it also counts how the atoms share the space.", "Our own script averages the atoms' charges, and gives any maximum of the density on a bond between two like atoms of a non-metal or metalloid to those atoms.", "The remaining notes are on the crystal's structure and ground state.", "In a crystal of molecules, the gap in r²SCAN+rVV10 was typically 35 to 45% narrower than by G₀W₀ in our tests."], "values": {"mean_charges_e": {"Pd": 0.68, "C": 0.47, "O": -1.17, "N": -1.4, "H": 0.22}, "charges_of_unlike_sites_e": {"C1": 0.89, "C2": 0.34, "C3": 0.34, "C4": 0.87, "C5": 0.55, "C6": 1.26, "C7": 0.0, "C8": -0.01, "C9": -0.01, "N1": -1.49, "N2": -1.33, "N3": -1.32, "N4": -1.44, "H1": 0.06, "H2": 0.07, "H3": 0.07, "H4": 0.1, "H5": 0.09, "H6": 0.52, "H7": 0.04, "H8": 0.54, "H9": 0.6, "H10": 0.09}, "mean_basin_volumes_Å3": {"Pd": 18.6, "C": 9.4, "O": 15.2, "N": 17.5, "H": 5.0}}, "structure": {"cell": {"a": 4.487, "b": 10.448, "c": 10.755, "alpha": 68.66, "beta": 79.2, "gamma": 89.11}, "sites": [["Pd", "1a", 0, 0, 0], ["C", "2i", 0.105, 0.1807, 0.8502], ["C", "2i", 0.1507, 0.8567, 0.594], ["C", "2i", 0.1649, 0.6463, 0.5396], ["C", "2i", 0.24, 0.0534, 0.1127], ["C", "2i", 0.2633, 0.7987, 0.4846], ["C", "2i", 0.3002, 0.6443, 0.7504], ["C", "2i", 0.3228, 0.6129, 0.9879], ["C", "2i", 0.4036, 0.5692, 0.8784], ["C", "2i", 0.4195, 0.5444, 0.1088], ["O", "2i", 0.4152, 0.1819, 0.5459], ["N", "2i", 0.1676, 0.2852, 0.7591], ["N", "2i", 0.2476, 0.5776, 0.6722], ["N", "2i", 0.2623, 0.7769, 0.7167], ["N", "2i", 0.3851, 0.0815, 0.1789], ["H", "2i", 0.0807, 0.3656, 0.4521], ["H", "2i", 0.0973, 0.1475, 0.3837], ["H", "2i", 0.1665, 0.8526, 0.3947], ["H", "2i", 0.1798, 0.6989, 0.9797], ["H", "2i", 0.2358, 0.963, 0.5632], ["H", "2i", 0.2388, 0.4719, 0.7098], ["H", "2i", 0.2784, 0.5977, 0.4705], ["H", "2i", 0.3632, 0.8296, 0.7644], ["H", "2i", 0.3398, 0.2053, 0.6254], ["H", "2i", 0.3525, 0.5791, 0.1928]], "relaxed_in": "r²SCAN+rVV10", "starting_structure": "a measured one from the Crystallography Open Database"}, "ground_state": {"method": "r²SCAN+rVV10", "program": "our DFT code", "energy_above_hull_meV_per_atom": 208, "magnetic_order": "none"}, "run_times": {"this_property": ["Our DFT code, r²SCAN+rVV10 single point with Bader charges (49 atoms, 84 k-points): 29 s on 16 vCPUs (AMD EPYC)."]}}